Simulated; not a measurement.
{"material": "amorphous Al₀.₇P₀.₃O₁.₈ on InAs", "family": "amorphous insulators on silicon, germanium and other cubic channels", "design": {"channel": "InAs", "host": "Al", "guest": "P", "share": 0.3, "nitrogen": 0}, "what": "one cell of amorphous Al₀.₇P₀.₃O₁.₈", "formula": "Al28O72P12", "method": "Quenched from the melt with the learned potential PET-MAD, which also gave the vibrations, and relaxed with its cell in r²SCAN (our DFT code). The gap with vibrations is from one snapshot, so its difference from the gap at rest is noisy. A gap is at Γ. It passes over one filled level for every 20 anions, and up to as many empty ones that are spread over fewer than ten atoms. The optical permittivity is from r²SCAN in VASP.", "check_against_measurements": {"summary": "This method failed its check, against internal photoemission from one group on 12 channels and photoemission from seven groups on silicon. Between channels, a change in the insulator's conduction edge over the channel's valence edge was 0.68 eV off (root mean square), where 0.5 was allowed and predicting no change gives 0.70. A change of insulator was 0.69 eV off for electrons, against 0.64, and 0.87 for holes, against 0.92. Without silica, both were about twice as far off as predicting no change. Against internal photoemission, the conduction edges of insulators other than silica lay 0.5 eV too low on silicon, on average, and 0.5 eV too high on germanium. Barriers for holes were 0.7 eV too high on average, and Al₂O₃'s and HfO₂'s on silicon 0.9 to 2.3 eV too high. Nine of the alloy channels weren't compared, SiGe among them. The channel's gap, which the barrier for electrons subtracts, is unchecked, as are the density, the permittivity and the bonds.", "properties": {}}, "caveats": ["By our own rule, a cell is partly crystallised if its cations' strongest Bragg peak is over half a perfect crystal's. Glassy ones have 0.15 to 0.4 of it, and some lie between.", "The hybrid's gaps of these glasses can miss those of real films by about 2 eV either way. Silica's is 9.9 eV against a measured 8.9 (Afanas'ev and Stesmans, 2000)."], "quench_ps": 13.8, "partly_crystallised": false, "density_g_cm3": 2.336, "optical_permittivity_zz": 2.201, "gap_ev": {"r2scan": 5.066, "hse06": 6.139, "dielectric_dependent_pbe0": 8.987, "dielectric_dependent_pbe0_with_vibrations": 8.797}, "cations": {"Al": {"anions_around": 4.286, "median_bond_angstrom": 1.779}, "P": {"anions_around": 4.0, "median_bond_angstrom": 1.534}}, "largest_force_left_ev_angstrom": 0.037, "structure_from_learned_potential": {"lattice_angstrom": [[11.751, 0.0, 0.0], [0.0, 11.751, 0.0], [0.0, 0.0, 11.751]], "sites_fractional": [["P", 0.3853, 0.2195, 0.2989], ["Al", 0.7676, 0.2971, 0.9806], ["O", 0.7211, 0.7943, 0.0781], ["Al", 0.2918, 0.934, 0.3381], ["O", 0.5715, 0.4214, 0.6957], ["O", 0.9285, 0.7241, 0.6754], ["P", 0.1113, 0.2746, 0.8293], ["P", 0.8301, 0.0343, 0.9969], ["P", 0.4582, 0.4831, 0.672], ["O", 0.7704, 0.0793, 0.6463], ["Al", 0.891, 0.8192, 0.5677], ["O", 0.9515, 0.7562, 0.4444], ["O", 0.1538, 0.9244, 0.8351], ["O", 0.8223, 0.0103, 0.1261], ["O", 0.7106, 0.6113, 0.7207], ["O", 0.3973, 0.2456, 0.4314], ["O", 0.6289, 0.7504, 0.8831], ["O", 0.6165, 0.9423, 0.2522], ["O", 0.7477, 0.8138, 0.525], ["P", 0.6219, 0.8518, 0.5399], ["O", 0.5476, 0.0725, 0.7344], ["O", 0.3705, 0.0394, 0.8442], ["O", 0.934, 0.9608, 0.5817], ["P", 0.232, 0.9981, 0.1046], ["O", 0.9887, 0.5343, 0.1716], ["Al", 0.0922, 0.2, 0.5967], ["O", 0.3441, 0.8199, 0.8538], ["O", 0.6276, 0.5254, 0.9112], ["O", 0.0718, 0.1502, 0.8351], ["O", 0.1665, 0.0718, 0.5973], ["O", 0.9485, 0.1757, 0.5897], ["Al", 0.4802, 0.0065, 0.1658], ["P", 0.7383, 0.436, 0.3861], ["Al", 0.9361, 0.4664, 0.877], ["O", 0.254, 0.8847, 0.0441], ["O", 0.2614, 0.8594, 0.6633], ["Al", 0.0759, 0.6552, 0.6931], ["Al", 0.2187, 0.9417, 0.5513], ["O", 0.4744, 0.2952, 0.2414], ["Al", 0.5406, 0.8258, 0.3049], ["Al", 0.7171, 0.638, 0.9464], ["P", 0.2325, 0.8303, 0.7874], ["O", 0.4356, 0.4478, 0.5477], ["O", 0.2262, 0.2903, 0.8867], ["O", 0.1217, 0.6469, 0.3032], ["O", 0.8283, 0.1638, 0.9812], ["Al", 0.7057, 0.0522, 0.2091], ["O", 0.7752, 0.4431, 0.2591], ["O", 0.9941, 0.2353, 0.3203], ["Al", 0.0781, 0.0253, 0.9119], ["Al", 0.3737, 0.9316, 0.9525], ["O", 0.3514, 0.0545, 0.0831], ["O", 0.1769, 0.2463, 0.4794], ["O", 0.4308, 0.4017, 0.9831], ["Al", 0.8605, 0.6067, 0.7487], ["Al", 0.6099, 0.2504, 0.1922], ["O", 0.9382, 0.9847, 0.9467], ["Al", 0.3604, 0.3486, 0.8682], ["Al", 0.5902, 0.6953, 0.7413], ["O", 0.4202, 0.096, 0.2833], ["Al", 0.5728, 0.3968, 0.9694], ["O", 0.1893, 0.8527, 0.4278], ["O", 0.1192, 0.3012, 0.7016], ["O", 0.4091, 0.8791, 0.2621], ["O", 0.0258, 0.3484, 0.8911], ["O", 0.8334, 0.0886, 0.4398], ["O", 0.5888, 0.1135, 0.1314], ["O", 0.6716, 0.3248, 0.8721], ["O", 0.3624, 0.4406, 0.7485], ["O", 0.5968, 0.7061, 0.2285], ["Al", 0.8494, 0.4888, 0.1383], ["Al", 0.6258, 0.1013, 0.6107], ["O", 0.1385, 0.0638, 0.0438], ["O", 0.5051, 0.9146, 0.0289], ["O", 0.3672, 0.1539, 0.6565], ["O", 0.4747, 0.6114, 0.6931], ["O", 0.01, 0.5509, 0.7718], ["Al", 0.8602, 0.6488, 0.3902], ["O", 0.4498, 0.2342, 0.8316], ["Al", 0.6874, 0.4524, 0.7821], ["Al", 0.6353, 0.8698, 0.9744], ["O", 0.727, 0.9803, 0.9375], ["Al", 0.2967, 0.1527, 0.5242], ["O", 0.5534, 0.7898, 0.4475], ["Al", 0.8555, 0.219, 0.3625], ["O", 0.7381, 0.5963, 0.1023], ["O", 0.8082, 0.7141, 0.2631], ["O", 0.6574, 0.3377, 0.0835], ["O", 0.1676, 0.7191, 0.7911], ["Al", 0.1062, 0.7243, 0.4343], ["O", 0.2621, 0.2423, 0.2666], ["O", 0.8102, 0.3424, 0.4396], ["P", 0.8706, 0.0751, 0.5649], ["O", 0.2032, 0.9887, 0.2306], ["O", 0.1295, 0.4319, 0.3], ["O", 0.7348, 0.1913, 0.2667], ["O", 0.8335, 0.4468, 0.7667], ["P", 0.0543, 0.5356, 0.2867], ["O", 0.3199, 0.015, 0.4624], ["O", 0.5823, 0.8181, 0.6583], ["Al", 0.5197, 0.3342, 0.4908], ["O", 0.612, 0.4034, 0.3897], ["O", 0.8564, 0.6187, 0.9037], ["Al", 0.1308, 0.285, 0.3387], ["O", 0.6069, 0.9787, 0.5221], ["O", 0.595, 0.2251, 0.5456], ["O", 0.7526, 0.5551, 0.4406], ["P", 0.4324, 0.1241, 0.7669], ["O", 0.8603, 0.4129, 0.0109], ["O", 0.9607, 0.5381, 0.3782], ["P", 0.7143, 0.707, 0.1749], ["O", 0.1313, 0.6579, 0.5597]]}, "structure_after_r2scan": {"lattice_angstrom": [[11.689, 0.117, 0.048], [0.117, 11.713, 0.033], [0.048, 0.033, 11.834]], "sites_fractional": [["P", 0.3858, 0.2192, 0.3014], ["Al", 0.77, 0.2974, 0.983], ["O", 0.7167, 0.7826, 0.0677], ["Al", 0.2894, 0.9368, 0.3366], ["O", 0.5736, 0.421, 0.7013], ["O", 0.9254, 0.7237, 0.6727], ["P", 0.1152, 0.2762, 0.8317], ["P", 0.8301, 0.0312, 0.998], ["P", 0.4592, 0.4823, 0.6764], ["O", 0.7697, 0.0735, 0.6453], ["Al", 0.8906, 0.819, 0.5644], ["O", 0.9506, 0.7582, 0.4403], ["O", 0.1537, 0.929, 0.8341], ["O", 0.8208, 0.0033, 0.1254], ["O", 0.7105, 0.608, 0.7194], ["O", 0.3972, 0.2447, 0.4329], ["O", 0.6288, 0.7539, 0.8759], ["O", 0.6157, 0.9375, 0.2469], ["O", 0.7481, 0.8104, 0.5182], ["P", 0.621, 0.8497, 0.5339], ["O", 0.5467, 0.0635, 0.7295], ["O", 0.3696, 0.0397, 0.843], ["O", 0.9378, 0.9584, 0.5807], ["P", 0.2317, 0.004, 0.1047], ["O", 0.9898, 0.5321, 0.1736], ["Al", 0.0909, 0.2026, 0.6011], ["O", 0.3424, 0.8192, 0.8524], ["O", 0.6286, 0.5302, 0.9159], ["O", 0.0658, 0.1558, 0.8393], ["O", 0.1668, 0.0734, 0.5998], ["O", 0.9474, 0.1744, 0.5976], ["Al", 0.4792, 0.0079, 0.1636], ["P", 0.737, 0.4363, 0.3869], ["Al", 0.9392, 0.4699, 0.8796], ["O", 0.2546, 0.89, 0.0442], ["O", 0.2617, 0.8613, 0.6622], ["Al", 0.0752, 0.6571, 0.6913], ["Al", 0.2166, 0.9424, 0.5497], ["O", 0.4743, 0.2953, 0.244], ["Al", 0.5379, 0.8233, 0.3005], ["Al", 0.7172, 0.6434, 0.9494], ["P", 0.2311, 0.8326, 0.7856], ["O", 0.4356, 0.4461, 0.5537], ["O", 0.2336, 0.2791, 0.8833], ["O", 0.1206, 0.6482, 0.3023], ["O", 0.8279, 0.1614, 0.9853], ["Al", 0.705, 0.0488, 0.2097], ["O", 0.7772, 0.4374, 0.2613], ["O", 0.9933, 0.2385, 0.3191], ["Al", 0.0774, 0.0289, 0.9135], ["Al", 0.3719, 0.9312, 0.9496], ["O", 0.35, 0.0605, 0.0842], ["O", 0.1739, 0.2482, 0.4822], ["O", 0.4321, 0.3969, 0.984], ["Al", 0.8609, 0.6053, 0.7473], ["Al", 0.6102, 0.2497, 0.1924], ["O", 0.9398, 0.9815, 0.9476], ["Al", 0.3653, 0.3439, 0.8693], ["Al", 0.5894, 0.6952, 0.7388], ["O", 0.4214, 0.0952, 0.284], ["Al", 0.5747, 0.4017, 0.9748], ["O", 0.1878, 0.8551, 0.4262], ["O", 0.1199, 0.3032, 0.7046], ["O", 0.4064, 0.8798, 0.259], ["O", 0.0396, 0.3588, 0.8971], ["O", 0.8389, 0.0907, 0.4425], ["O", 0.5893, 0.1138, 0.1318], ["O", 0.6727, 0.3277, 0.8775], ["O", 0.3633, 0.4413, 0.7538], ["O", 0.5942, 0.7028, 0.2239], ["Al", 0.8525, 0.4821, 0.1411], ["Al", 0.6255, 0.097, 0.6073], ["O", 0.1367, 0.0692, 0.0435], ["O", 0.5034, 0.9161, 0.0261], ["O", 0.3669, 0.1548, 0.6565], ["O", 0.4735, 0.6115, 0.694], ["O", 0.0113, 0.5523, 0.7699], ["Al", 0.8562, 0.6536, 0.3892], ["O", 0.4566, 0.2305, 0.8277], ["Al", 0.6896, 0.4535, 0.7862], ["Al", 0.6334, 0.8709, 0.9685], ["O", 0.7281, 0.9791, 0.9373], ["Al", 0.2954, 0.153, 0.526], ["O", 0.5529, 0.7891, 0.4425], ["Al", 0.8546, 0.2196, 0.3624], ["O", 0.7422, 0.5904, 0.1055], ["O", 0.805, 0.7184, 0.2605], ["O", 0.6597, 0.3392, 0.0872], ["O", 0.1642, 0.7233, 0.7886], ["Al", 0.1059, 0.7265, 0.432], ["O", 0.2618, 0.2431, 0.2705], ["O", 0.8085, 0.342, 0.4432], ["P", 0.873, 0.0743, 0.5668], ["O", 0.201, 0.9935, 0.2298], ["O", 0.1315, 0.4336, 0.3053], ["O", 0.7342, 0.1873, 0.2684], ["O", 0.8369, 0.4445, 0.772], ["P", 0.0538, 0.5371, 0.2884], ["O", 0.317, 0.0161, 0.4606], ["O", 0.5812, 0.8154, 0.6514], ["Al", 0.5186, 0.3333, 0.4912], ["O", 0.6101, 0.4054, 0.3918], ["O", 0.856, 0.6188, 0.9023], ["Al", 0.1294, 0.2865, 0.3421], ["O", 0.6069, 0.9776, 0.5165], ["O", 0.5952, 0.2236, 0.5463], ["O", 0.7492, 0.5575, 0.436], ["P", 0.4335, 0.1216, 0.7645], ["O", 0.8643, 0.41, 0.013], ["O", 0.9583, 0.5411, 0.3783], ["P", 0.7132, 0.7025, 0.1725], ["O", 0.1302, 0.6618, 0.5582]]}, "run_times": ["r²SCAN and HSE06 on the channel's crystal in our DFT code (8 atoms): 52 s on 16 vCPUs (AMD EPYC).", "melt, quench and vibrations of the glass with PET-MAD, 6 runs (112 atoms): 2,508 to 2,716 s each on 4 vCPUs (AMD EPYC).", "r²SCAN relaxation of the glass in our DFT code, 6 runs (112 atoms): 93 to 296 s each on 16 vCPUs (AMD EPYC, Intel Xeon).", "levels of the glass in our DFT code, once with HSE06 and twice with dielectric-dependent PBE0, 6 runs (112 atoms): 156 to 320 s each on 16 vCPUs (AMD EPYC).", "melt and quench of the insulator on the channel with PET-MAD, 10 runs (279 atoms): 1,210 to 2,333 s each on 16 vCPUs (AMD EPYC).", "r²SCAN relaxation of the stack in our DFT code, 10 runs (279 atoms): 258 to 650 s each on 16 vCPUs (AMD EPYC, Intel Xeon)."]}